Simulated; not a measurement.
{"material": "amorphous Zn₇₉Al₂₁ oxide", "nominal_atomic_percent": {"Al": 9.98, "O": 52.49, "Zn": 37.53}, "how_its_cells_were_made": "The learned potential PET-MAD-S 1.6 cooled 6 melts of about 100 atoms (starting temperature 2900 to 3500 K) at 63 to 230 K/ps, with its pressure corrected to DFT's, to 45% of their starting temperature, and then to 300 K in a few ps. VASP, in r²SCAN+rVV10 without spin, then relaxed each glass's atoms and volume at 0 K. Springs kept the hot anions from pairing. So fast a quench leaves more disorder than a real glass has, and the composition may really crystallise or unmix.", "cell": "Number 1 of 6. One cell's values scatter about the glass's.", "atoms_in_the_cell": {"Al": 10, "O": 53, "Zn": 38}, "structure": {"method": "A learned potential's quench, last relaxed in r²SCAN+rVV10 by our DFT code.", "cubic_cell_side_angstrom": 10.524, "positions_angstrom": {"Al": [[2.84, 3.45, 9.56], [10.07, 6.54, 7.11], [0.22, 7.37, 10.06], [5.83, 9.45, 9.21], [4.24, 2.73, 4.85], [5.8, 0.13, 6.46], [3.86, 6.5, 2.71], [1.83, 0.9, 4.27], [6.52, 5.23, 3.72], [8.02, 4.52, 7.87]], "O": [[2.12, 0.25, 8.15], [5.62, 4.14, 4.87], [4.22, 3.12, 8.26], [0.42, 0.13, 4.98], [1.53, 3.36, 0.36], [6.81, 5.75, 8.25], [9.86, 1.48, 9.99], [8.4, 1.87, 4.36], [3.04, 4.05, 5.24], [3.38, 6.92, 4.34], [1.74, 7.81, 9.27], [0.54, 5.2, 3.76], [1.65, 3.0, 8.24], [9.67, 6.93, 8.75], [6.48, 4.1, 2.32], [1.8, 8.36, 6.11], [7.03, 8.48, 8.27], [5.66, 0.38, 8.21], [8.42, 8.52, 3.59], [8.74, 4.04, 9.4], [6.46, 9.63, 0.3], [8.95, 5.31, 6.58], [0.25, 6.11, 0.78], [9.28, 3.57, 1.64], [0.64, 8.02, 3.14], [4.22, 6.31, 7.34], [1.87, 10.4, 0.78], [7.35, 10.09, 5.77], [5.64, 6.58, 2.69], [8.32, 5.41, 3.79], [6.39, 6.74, 5.21], [3.24, 7.56, 1.48], [2.87, 10.1, 3.57], [9.75, 0.28, 7.46], [9.52, 7.96, 6.16], [10.0, 8.74, 0.32], [6.07, 9.78, 3.12], [4.9, 9.18, 6.05], [1.12, 5.91, 6.67], [7.73, 7.07, 0.88], [4.14, 2.25, 3.1], [1.25, 2.04, 3.02], [0.15, 3.0, 5.64], [3.81, 2.3, 0.18], [5.69, 4.4, 10.43], [3.08, 5.23, 9.78], [7.04, 1.87, 10.3], [4.3, 8.65, 9.37], [9.06, 0.4, 2.1], [7.65, 2.89, 7.25], [2.91, 1.53, 5.48], [5.45, 1.56, 5.52], [3.27, 4.86, 2.33]], "Zn": [[4.25, 5.55, 5.57], [3.13, 1.75, 7.36], [10.42, 0.04, 0.63], [6.51, 8.38, 1.77], [3.48, 7.09, 10.12], [7.9, 0.02, 3.81], [6.19, 8.58, 4.65], [5.34, 2.01, 9.43], [7.54, 3.53, 0.68], [2.63, 9.65, 9.63], [0.97, 9.89, 6.83], [2.04, 8.96, 2.13], [3.32, 8.85, 5.06], [4.98, 4.97, 8.68], [10.21, 8.97, 4.5], [9.42, 8.05, 1.99], [1.51, 3.98, 6.56], [4.71, 3.5, 1.6], [9.61, 4.37, 4.92], [0.58, 1.41, 8.58], [1.94, 5.23, 0.94], [8.46, 9.35, 7.2], [7.67, 0.44, 0.83], [1.95, 3.88, 3.57], [9.7, 2.15, 2.85], [2.3, 1.75, 1.32], [9.75, 5.33, 2.28], [4.64, 0.44, 3.17], [9.61, 1.45, 5.88], [8.32, 6.98, 4.94], [2.46, 7.13, 7.53], [8.34, 1.96, 8.81], [7.83, 7.05, 9.45], [7.01, 2.73, 5.43], [1.39, 6.75, 4.62], [5.94, 7.22, 7.12], [6.4, 5.71, 1.01], [10.24, 3.49, 10.43]]}}, "density": {"method": "The volume that VASP's r²SCAN+rVV10 gave after the learned potential's quench.", "known_error": "It was 4% from the measured density (root mean square) in 45 oxide glasses and dense films.", "g_per_cm3": 5.13}, "thermal_conductivity": {"method": "Calculated by the harmonic theory of Allen and Feldman, in r²SCAN+rVV10 without spin, by our plane-wave PAW DFT code. That relaxed the cell's atoms again at its volume, to 0.003 eV/Å, and found its force constants by perturbation theory, at 500 eV and Γ. They were interpolated to 4×4×4 wavevectors, with the long-ranged forces of the Born charges. A mode's diffusivity sums its couplings to the others by the heat flux, and we gave that sum's delta function a Gaussian's standard deviation of 1.1 meV, which is four spacings of the lower half of the modes. The modes have Bose–Einstein statistics, and the structure is frozen at every temperature. Anharmonicity, the long free paths of sound waves, any electrons' heat and a film's interfaces are left out.", "known_error": "It usually reads low, and it failed its check on films. For about 55 bulk oxide glasses at room temperature, it gave a median 0.8 of the measured value, and 0.65 to 1.1 for eight in ten. About a quarter of those were measured as diffusivities, which we multiplied by our own heat capacities. For 19 oxide and nitride films the median was 0.8 too, but that range was 0.5 to 1.6, and it predicted the changes between one laboratory's films no better than assuming none. In–Zn and In–Ga–Zn oxides read 0.45 to 0.75, and no oxide of Hf or Zr could be checked. Other temperatures are nearly unchecked, and the cold values can be much lower still, as Si₃N₄'s was at 100 K.", "cautions": ["Some of these results are doubtful; see the notes after them."], "at_300_k_w_per_m_k": 0.791, "along_x_y_and_z_at_300_k_w_per_m_k": [0.762, 0.819, 0.791], "by_temperature_w_per_m_k": {"100 K": 0.462, "150 K": 0.596, "200 K": 0.686, "250 K": 0.748, "300 K": 0.791, "400 K": 0.843, "500 K": 0.872, "600 K": 0.889}, "notes_on_the_results": {"cautions": ["In this cell, the Bragg reflections are near or over our limit for a glass, so there may be some crystalline order."]}}, "dielectric_response": {"method": "Perturbation theory in r²SCAN+rVV10 by our DFT code, on a shifted 2×2×2 mesh, with the ions' part from the harmonic modes at Γ. One soft mode can dominate that part in a cell.", "known_error": "These weren't themselves checked against measurements. In 356 oxide cells both constants were a median 2% above those of a method in VASP, whose static constant erred by about 25% against measured oxides. That one was 1.6 to 1.8 times too high for five of nine films with much La or Zr, and only 0.4 to 0.6 of the four highest measured constants, those of Nb₂O₅, SrTa₂O₆, LaLuO₃ and a bismuth borate.", "electronic_dielectric_constant": 3.85, "static_dielectric_constant": 11.9, "mean_born_charges_e": {"Al": 2.71, "O": -2.0, "Zn": 2.08}}, "notes_on_the_results": {"remarks": ["1 of the 6 melts showed Bragg peaks at first, and ended amorphous only when cooled again, faster."]}, "run_times": ["r²SCAN+rVV10 relaxation, perturbation theory with a field and Allen–Feldman sums in our DFT code (101 atoms): 589 s on 16 vCPUs (AMD EPYC)."]}